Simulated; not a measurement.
{"conductor": "Cu (fcc)", "boundary": "Σ13 (431)[-111] symmetric tilt boundary", "disorientation_deg": 27.8, "guest": "Al", "series": ["The resistance that guests add to the Σ13 (431)[-111] symmetric tilt boundary of Cu (fcc)", "The resistance that Al adds to conductors' grain boundaries"], "method": "Landauer transmission at zero bias between two semi-infinite perfect crystals, from plane-wave PAW DFT in our DFT code, in r²SCAN, PBEsol and LAK (the meta-GGA of Lebeda, Aschebrock and Kümmel), all on one structure. The junction's potential comes from a slab of 138 atoms, with about 15 Å or more of each crystal, k-points that span 38 Å or more, a Gaussian smearing of 0.1 eV and no search for lower electronic states. Each crystal's potential comes from a bulk run of its own. The plane waves fade out smoothly around 450 eV in r²SCAN, 360 eV in PBEsol and 570 eV in LAK. The conductance per area, G, is averaged over the electrons' energies at 300 K, with the atoms at rest, and is summed over 927 inequivalent k-points in r²SCAN, which the program refined. With G₁ and G₂ the perfect crystals' ballistic conductances, the specific resistance is 1/G − (1/G₁ + 1/G₂)/2, a formula that takes the arriving electrons' directions to be randomised. 1 fΩ m² is 10⁻¹⁵ Ω m². Those sizes and methods are of the cell with 3.07 guests per nm². The clean boundary has the same cutoffs, in its own repeat.", "structure_found_by": "The clean boundary is flat, ordered and at 0 K. 692 trials on interatomic potentials, ranked by the learned potential PET-MAD, proposed its forms. r²SCAN relaxed the best in a periodic bicrystal, whose boundaries are about 12 Å apart, and this is the lowest that ended soundly, or the simplest that ties with it. It was then set between two perfect crystals at r²SCAN's lattice, which were held at the offset of that bicrystal's grains, and r²SCAN relaxed the 19 Å between them again, in a slab with about 7 Å or more of each. At 1.02 guests per nm², a learned potential proposed the guest's sites, r²SCAN relaxed 8 of them, and the lowest sound one was taken. Each denser cell starts from that site in a smaller repeat, with no new search, so it needn't be the lowest form at its coverage, and whether it would form wasn't calculated. Every cell was relaxed as a bicrystal with guests at one of its two boundaries, whose grains could part and slide, and then between perfect crystals as the clean one was. The guests are an ordered array, and not a random one. The dilute guest had no moment over 0.1 μB, so no cell has spin.", "tests": "On 15 ordered grain boundaries in 11 conductors, 25 Å of each crystal in the slab changed the resistance by at most 0.5%. Relaxing a region about 10 Å thicker around each of those boundaries changed its resistance by at most 2%. As a second code, SIESTA with TBtrans repeated 200 of our smaller ordered boundaries in PBEsol, on the same structures and by the same formula. Of those, 95 had a guest, and 183 were drawn at random. It gave no result on 2 more. Our DFT code's whole resistance differed from SIESTA's by a median 1.3%, and by at most 20%. In seven null tests, in which the guest was the host's own atom in a shaken supercell, the resistance came within 1.5% of the clean boundary's, and our margin for a real change is twice that. Without the refined run, what the guests add in the main method moved by a median 0.2% of the clean boundary's resistance, and by at most 3%, in 51 cells of 19 cases. A null test at copper's coherent twin was then 3.6% off, so without that run the margin is 7% at a boundary that reflects under a tenth.", "lab_check": "We found no usable measurement of what a known amount of an impurity adds to a boundary's resistance. On elemental metals' clean boundaries this method missed its lab check, as in earlier studies, since real polycrystals resisted up to several times as much.", "the_dilute_site": {"about": "In r²SCAN, PBEsol and RPBE, on r²SCAN's structures, scaled to each method's lattice, at a fixed length and at 0 K. A negative energy favours the boundary over the guest's lowest site in the bulk. In 20 tests, twice the area moved such an energy by about 0.04 eV on average (3 to 6% of the mean size), and by 0.2 eV at most. The lab check above isn't of these energies.", "sort": "in place of Cu", "distance_from_the_boundary's_plane_A": 0.02, "segregation_energy_eV": {"r²SCAN": -0.17, "PBEsol": -0.24, "RPBE": -0.11}}, "by_coverage": [{"guests_per_nm2": 1.02, "guests'_spacing_along_their_rows_and_between_those_A": [9.8, 10.0], "doubts": ["Some of these results are doubtful; see the notes after them."], "results": {"r²SCAN": {"specific_resistance_fOhm_m2": 0.139, "conductance_per_fOhm_m2": 0.9967, "perfect_crystal's_ballistic_conductance_per_fOhm_m2": 1.16, "percent_of_channels_reflected": 13.9, "program's_estimate_of_the_k_sum's_error_in_the_conductance_percent": 0.6}, "PBEsol": {"specific_resistance_fOhm_m2": 0.136, "conductance_per_fOhm_m2": 1.0, "perfect_crystal's_ballistic_conductance_per_fOhm_m2": 1.16, "percent_of_channels_reflected": 13.6, "program's_estimate_of_the_k_sum's_error_in_the_conductance_percent": 0.6}, "LAK": {"specific_resistance_fOhm_m2": 0.147, "conductance_per_fOhm_m2": 0.9867, "perfect_crystal's_ballistic_conductance_per_fOhm_m2": 1.15, "percent_of_channels_reflected": 14.5, "program's_estimate_of_the_k_sum's_error_in_the_conductance_percent": 0.6}}, "clean_boundary's_specific_resistance_fOhm_m2": {"r²SCAN": 0.141, "PBEsol": 0.141, "LAK": 0.146}, "added_resistance_fOhm_m2": {"r²SCAN": -0.002, "PBEsol": -0.005, "LAK": 0.001}, "added_as_percent_of_the_clean": {"r²SCAN": -2, "PBEsol": -3, "LAK": 1}, "agreement": "The change is within our margin of 3% in some of the methods.", "in_r²SCAN": {"guest's_neighbours_within_1.25_times_its_shortest_bonds_A": {"Cu": [2.51, 2.54, 2.58, 2.58, 2.62, 2.63, 2.65, 2.66, 2.66, 3.11, 3.11, 3.11, 3.12]}, "widening_over_the_clean_boundary_A": 0.03, "grains'_slide_from_the_start_A": 0.0, "largest_change_in_a_distance_under_3.5_A_from_the_start_A": 0.03, "guest's_Bader_charge_e": 1.5}, "notes_on_the_results": {"doubts": ["In r²SCAN and PBEsol and LAK this cell or the clean one lacks the second, refined self-consistent run, so their difference is less sure."]}}, {"guests_per_nm2": 3.07, "guests'_spacing_along_their_rows_and_between_those_A": [5.7, 5.8], "doubts": ["Some of these results are doubtful; see the notes after them."], "results": {"r²SCAN": {"specific_resistance_fOhm_m2": 0.183, "conductance_per_fOhm_m2": 0.9545, "perfect_crystal's_ballistic_conductance_per_fOhm_m2": 1.16, "percent_of_channels_reflected": 17.5, "program's_estimate_of_the_k_sum's_error_in_the_conductance_percent": 0.5}, "PBEsol": {"specific_resistance_fOhm_m2": 0.175, "conductance_per_fOhm_m2": 0.9633, "perfect_crystal's_ballistic_conductance_per_fOhm_m2": 1.16, "percent_of_channels_reflected": 16.8, "program's_estimate_of_the_k_sum's_error_in_the_conductance_percent": 0.4}, "LAK": {"specific_resistance_fOhm_m2": 0.199, "conductance_per_fOhm_m2": 0.9387, "perfect_crystal's_ballistic_conductance_per_fOhm_m2": 1.15, "percent_of_channels_reflected": 18.7, "program's_estimate_of_the_k_sum's_error_in_the_conductance_percent": 0.5}}, "clean_boundary's_specific_resistance_fOhm_m2": {"r²SCAN": 0.141, "PBEsol": 0.141, "LAK": 0.146}, "added_resistance_fOhm_m2": {"r²SCAN": 0.042, "PBEsol": 0.034, "LAK": 0.053}, "added_as_percent_of_the_clean": {"r²SCAN": 30, "PBEsol": 24, "LAK": 36}, "agreement": "All 3 methods with a value have it raise the resistance, by 24% to 36%.", "in_r²SCAN": {"guest's_neighbours_within_1.25_times_its_shortest_bonds_A": {"Cu": [2.51, 2.54, 2.58, 2.58, 2.63, 2.63, 2.65, 2.66, 2.66, 3.12, 3.13, 3.14, 3.15]}, "widening_over_the_clean_boundary_A": 0.07, "grains'_slide_from_the_start_A": 0.01, "largest_change_in_a_distance_under_3.5_A_from_the_start_A": 0.05, "guest's_Bader_charge_e": 1.49}, "notes_on_the_results": {"doubts": ["In r²SCAN and PBEsol and LAK this cell or the clean one lacks the second, refined self-consistent run, so their difference is less sure."]}}], "the_boundary": {"about": "In r²SCAN, for the clean boundary in the periodic bicrystal. A bond joins atoms within 3.05 Å. An atom is disturbed if its neighbours lie, as a root mean square, over a tenth of the shortest bond from their places in either grain.", "lattice_constants_A": [3.576, 3.576, 3.576], "energy_J_m2": 0.94, "excess_volume_A3_per_A2": 0.28, "repeat's_area_A2": 32.6, "the_boundary's_plane_is": "a mirror", "disturbed_atoms_per_nm2": 36.8, "net_bonds_missing_per_nm2": 24.5, "shortest_distances_A": {"bicrystal": {"Cu–Cu": 2.29}, "bulk": {"Cu–Cu": 2.53}}}, "structure_at_3.07_guests_per_nm2": {"guest's_place_among_the_atoms_between_counted_from_0": 24, "repeat_in_the_plane_A": [[6.1932, 0.0, 0.0], [2.0644, 5.2632, 0.0]], "lower_crystal": {"fills_the_heights_below_A": 2.95, "vectors_A": [[2.0644, 5.2632, 0.0], [-6.1932, 0.0, 0.0], [-2.0644, 1.417, 0.3506]], "atoms_A": [["Cu", 6.193, 4.554, 5.93]]}, "atoms_between_A": [["Cu", 2.064, 3.745, 3.128], ["Cu", 6.193, 5.159, 3.475], ["Cu", 2.062, 1.316, 3.823], ["Cu", 6.194, 2.733, 4.182], ["Cu", 4.125, 4.153, 4.528], ["Cu", 6.189, 0.304, 4.887], ["Cu", 4.129, 1.724, 5.215], ["Cu", 2.061, 3.138, 5.589], ["Cu", 6.187, 4.552, 5.933], ["Cu", 2.061, 0.715, 6.276], ["Cu", 6.197, 2.126, 6.647], ["Cu", 4.118, 3.543, 6.979], ["Cu", 2.048, 4.957, 7.352], ["Cu", 4.138, 1.127, 7.647], ["Cu", 2.063, 2.529, 8.069], ["Cu", 6.172, 3.926, 8.399], ["Cu", 2.048, 0.108, 8.7], ["Cu", 6.228, 1.503, 9.15], ["Cu", 4.111, 2.928, 9.45], ["Cu", 2.005, 4.349, 9.815], ["Cu", 4.123, 0.555, 10.009], ["Cu", 2.105, 1.918, 10.619], ["Cu", 6.145, 3.253, 10.889], ["Cu", 4.074, 4.763, 11.062], ["Al", 6.411, 1.073, 12.235], ["Cu", 2.026, 3.806, 12.241], ["Cu", 4.141, 2.448, 12.238], ["Cu", 6.195, 5.277, 12.242], ["Cu", 4.071, 4.761, 13.42], ["Cu", 6.143, 3.249, 13.59], ["Cu", 2.104, 1.915, 13.86], ["Cu", 4.119, 0.551, 14.475], ["Cu", 2.002, 4.346, 14.667], ["Cu", 4.109, 2.925, 15.03], ["Cu", 6.224, 1.501, 15.331], ["Cu", 2.044, 0.105, 15.781], ["Cu", 6.169, 3.923, 16.083], ["Cu", 2.06, 2.526, 16.412], ["Cu", 4.135, 1.125, 16.835], ["Cu", 2.045, 4.954, 17.13], ["Cu", 4.115, 3.541, 17.503], ["Cu", 6.195, 2.124, 17.834], ["Cu", 2.057, 0.713, 18.206], ["Cu", 6.183, 4.55, 18.549], ["Cu", 2.057, 3.136, 18.892], ["Cu", 4.126, 1.722, 19.266], ["Cu", 6.186, 0.303, 19.595], ["Cu", 4.122, 4.152, 19.954], ["Cu", 6.191, 2.731, 20.299], ["Cu", 2.058, 1.315, 20.658], ["Cu", 6.19, 5.158, 21.007], ["Cu", 2.061, 3.743, 21.353]], "upper_crystal": {"fills_the_heights_above_A": 21.531, "vectors_A": [[-2.0644, -5.2632, 0.0], [6.1932, 0.0, 0.0], [2.0644, -1.417, 0.3506]], "atoms_A": [["Cu", 6.191, 4.553, 18.551]]}}, "run_times": ["r²SCAN relaxation between two leads, in our DFT code (92 atoms): 11 s on one H200.", "r²SCAN relaxation of a bicrystal and its third vector, in our DFT code, 2 runs (204 atoms): 11 to 14 s each on one H100.", "r²SCAN relaxation between two leads, in our DFT code, 2 runs (92 to 276 atoms): 14 to 35 s each on one H100.", "r²SCAN transmission in our DFT code, 2 runs (138 to 414 atoms): 129 to 716 s each on one H100.", "PBEsol transmission in our DFT code, 2 runs (138 to 414 atoms): 142 to 721 s each on one H100.", "LAK transmission in our DFT code, 2 runs (138 to 414 atoms): 151 to 884 s each on one H100.", "r²SCAN transmission in our DFT code (138 atoms): 2,221 s on 32 vCPUs (Intel Xeon).", "PBEsol transmission in our DFT code (138 atoms): 1,361 s on 32 vCPUs (AMD EPYC).", "LAK transmission in our DFT code (138 atoms): 2,374 s on 32 vCPUs (AMD EPYC).", "r²SCAN relaxation of a bicrystal and its third vector, in our DFT code, 2 runs (68 atoms): 111 to 138 s each on 16 vCPUs (AMD EPYC 9755, Intel Xeon)."]}